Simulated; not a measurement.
{"formula": "CuAuSe3", "space_group": "Pnma", "property": "Mössbauer parameters", "of": {"nucleus": "197Au"}, "method": {"name": "r²SCAN", "program": "dft", "known_error": "Those of linear gold(I) were 11 to 38% too small, and those of square-planar gold(III) up to 1.9 mm/s off, most of all where the measured one is near zero."}, "notes": ["Spin–orbit coupling is left out, which can move the gradients at and beside Au. In our tests it moved some heavy elements' by next to nothing, and Bi's in Bi₂Se₃ by over half."], "structure": {"cell": {"a": 6.56, "b": 8.647, "c": 8.121}, "sites": [["Cu", "4c", -0.0001, 0.25, 0.3901], ["Au", "4a", 0, 0, 0], ["Se", "4c", 0.3606, 0.25, 0.3792], ["Se", "8d", 0.1743, 0.6092, 0.3943]], "relaxed_in": "r²SCAN", "starting_structure": "a calculated one from the Alexandria database"}, "values": {"sites": {"Au": {"isomer_shift_mm_per_s": null, "quadrupole_splitting_mm_per_s": 1.8, "Vzz_1e21_V_per_m2": 15.4, "asymmetry": 0.78, "Vzz_axis": "at 88° to its shortest bond (to Se)"}}}, "ground_state": {"method": "r²SCAN", "program": "dft", "energy_above_hull_meV_per_atom": 56, "magnetic_order": "none"}, "notes_on_the_results": {"notes": ["The parameters are for atoms at rest. Velocities are for the γ ray of 77.3 keV. The splitting has the sign of eQVzz, for the ground level's tabulated quadrupole moment Q of +547 mb (Stone, IAEA, INDC(NDS)-0833, 2021).", "At Au the isomer shift comes out as +1.43 mm/s.", "By Löwdin's projections in the DFT code, Au's d orbitals hold 9.49 electrons, and dxy + dx²−y² − (dxz + dyz)/2 − dz² is −0.35, with z along the axis of Vzz. These counts move charge from anions to cations, so they compare only between sites with like neighbours, and to about 0.03 electron. A positive imbalance makes Vzz more positive, but uneven p orbitals, which aren't counted, often outweigh it.", "The isomer shift is against a source in Pt, from the density at the nucleus by a straight line that is fitted to the measured shifts of 12 sites. It misses those by nearly a fifth of their range, so the shift isn't given as a value."]}, "run_times": {"this_property": ["r²SCAN single point with electric field gradients (20 atoms, 420 k-points): 97 s on 16 vCPUs (Intel Xeon).", "r²SCAN single point with electric field gradients on a coarser k-mesh as a check (20 atoms, 200 k-points): 53 s on 4 vCPUs (Intel Xeon).", "r²SCAN single point (20 atoms, 200 k-points): 39 s on 16 vCPUs (AMD EPYC).", "Together these used 40 vCPU-minutes."]}}